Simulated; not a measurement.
{"formula": "W3Te2Se4", "space_group": "P-6m2", "property": "point defect", "of": {"defect": "interstitial H"}, "method": {"name": "DD-RSH-CAM supercell at one k-point, with the atoms held where r²SCAN+rVV10 left them after a search in PBEsol, and corrected for its size", "program": "VASP 6.6.1, with our DFT code for the band gap and the permittivities, and pydefect 0.10.1 for the correction", "known_error": "Hydrogen's levels were 0.13 eV from measured ones on average in eight semiconductors."}, "notes": ["Charges from +1 to −1 were calculated, in a supercell of 81 atoms whose images lie 10.1 Å apart. There, at one mean-value k-point, away from Γ, VASP relaxed 14 defect structures with PBEsol, and then, with r²SCAN+rVV10, the best at each charge that the defect held. A relaxation stops, often at its first step in the second functional, once it is predicted to gain under 4 meV more in the first or 8 meV in the second, and that gain is counted. One that runs out of steps may have up to 50 meV left. The size correction (after Kumagai and Oba) uses a static permittivity of 6.0 to 16.1 by axis.", "Only its likeliest places were calculated, so a lower one may have been missed. Only the nearest neighbours are listed, so longer bonds may be left out.", "A shallow level's depth isn't the hybrid's own, since the model takes its mass and permittivity from the study in r²SCAN.", "The remaining notes are on the crystal's structure and ground state.", "Without spin–orbit coupling, a narrow gap in r²SCAN+rVV10 of a compound of Sb, Te, Hg or Tl can be too wide as well as too narrow.", "With spin–orbit coupling a gap in r²SCAN+rVV10 is usually too narrow, so it needn't be nearer the real one than the gap without."], "structure": {"cell": {"a": 3.373, "c": 20.91}, "sites": [["W", "1a", 0, 0, 0], ["W", "2h", "1/3", "2/3", 0.3295], ["Te", "2h", "1/3", "2/3", 0.0893], ["Se", "2g", 0, 0, 0.251], ["Se", "2g", 0, 0, 0.4079]], "relaxed_in": "r²SCAN+rVV10", "starting_structure": "a calculated one from the Alexandria database"}, "values": {"host_band_gap_eV": 1.13, "stable_charges": [1, 0], "transition_levels": [{"charges": "+1/0", "above_valence_band_eV": 1.08, "below_conduction_band_eV": 0.05, "kind": "shallow donor"}]}, "ground_state": {"method": "r²SCAN+rVV10", "program": "our DFT code", "energy_above_hull_meV_per_atom": 50, "magnetic_order": "none"}, "notes_on_the_results": {"notes": ["VASP then ran DD-RSH-CAM on three of the defect's structures and on the perfect cell, with the atoms held. Those are the states that were stable in r²SCAN or might become so, and the hybrid hasn't tested any other charge. The valence-band top is the perfect cell's highest level, moved by r²SCAN's step from its k-point to the true top, and the gap of 1.1 eV is DD-RSH-CAM's by our DFT code. These values leave out spin–orbit coupling, which narrows the ground state's gap by 0.24 eV. DD-RSH-CAM's share of exact exchange falls from 100% at short range to 8% at long range, which is the inverse of the crystal's electronic permittivity, and is half way between at 0.4 Å. Where a band edge is made of d levels whose shell isn't full, DD-RSH-CAM's gap can be far too wide: by 1 to 3 eV in the monoxides from MnO to NiO (Liu et al., 2020, J. Phys.: Condens. Matter 32, 015502). In our tests it is 0.7 eV too wide in TiO₂, whose shell is empty, and in LiCoO₂, whose cobalt has no moment, it is 6.5 eV where HSE06 gives 4.2.", "As the Fermi level rises through the gap, the defect's charge goes from +1 to 0. (+1/0) is shallow: no deeper state of its electron was found, and a hydrogen-like model with a calculated band mass of 0.48 free-electron masses binds it by roughly 0.049 eV. No negative state was found to be stable in the gap (though the crossing (+1/−1) lies only 0.40 eV inside the conduction band).", "Counting from the valence-band top, the study from r²SCAN+rVV10's energies, in HSE06's gap of 1.1 eV, has (+1/0) shallow, about 0.049 eV from the conduction-band bottom by a hydrogen-like model.", "At a charge of +1, it has 3 W at 1.95 Å.", "In r²SCAN+rVV10 the lowest state at a charge of −1 came from the proton's own structure, and lies 0.25 eV below the best from the other starting structures. From +1 to that state the H stays bonded to W, and the highest filled orbital then has its largest share, 8%, on one W."]}, "run_times": {"this_property": ["Our DFT code, r²SCAN DFPT permittivity and Born charges with their ground state (9 atoms, 162 k-points, further k-points of its own for the field's response): 37 s on 16 vCPUs (AMD EPYC).", "Our DFT code, RPA@r²SCAN dielectric matrix at one q-point with its ground state (9 atoms, 9 k-points, 859 empty bands, 150 eV screening cutoff): 40 s on 16 vCPUs (AMD EPYC).", "Our DFT code, DD-RSH-CAM single point (9 atoms, 128 k-points): 1.7 min on 16 vCPUs (AMD EPYC).", "Our DFT code, DD-RSH-CAM's screened stand-in single point with band energies (9 atoms, 128 k-points, bands at 3 k-points): 1.9 min on 16 vCPUs (AMD EPYC).", "Our DFT code, r²SCAN single point, 2 runs (9 atoms): 12 s (98 k-points) and 16 s (242 k-points) on 4 vCPUs (AMD EPYC).", "Our DFT code, r²SCAN single point with band energies, 2 runs (9 atoms, 98 k-points): 12 s (bands at 6 k-points) and 16 s (bands at 39 k-points) on 4 vCPUs (AMD EPYC).", "Our DFT code, HSE06 single point with band energies (9 atoms, 128 k-points, bands at 3 k-points): 1.8 min on 16 vCPUs (AMD EPYC).", "Our DFT code, r²SCAN single point with band energies (9 atoms, 162 k-points, bands at 4 k-points): 12 s on 4 vCPUs (AMD EPYC).", "Our DFT code, r²SCAN DFPT Γ-point phonons, permittivity and Born charges with their ground state (9 atoms, 242 k-points, further k-points of its own for the field's response): 75 s on 16 vCPUs (AMD EPYC).", "pydefect, finite-size charge corrections, 17 runs: 3 to 4 s each on 4 vCPUs (AMD EPYC), summing to 54 s.", "Its runs, timed or not, include those on the perfect crystal, and the semilocal search for the defect's structures."]}}